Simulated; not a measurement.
{"formula": "TiRhGe", "space_group": "Pnma", "property": "orbital make-up of the electronic states", "method": {"name": "r²SCAN, with Löwdin's projections of the states", "program": "our DFT code", "known_error": "In our tests on 61 crystals, our DFT code and VASP agreed within 0.05 eV on a centre and 1 point on a share nine times in ten, but another choice of orbitals often changes a share by 10 to 60% of itself, and typically moves a centre by 0.1 eV, or by 0.3 for an early metal's d and 0.7 for a metal's p."}, "notes": ["Our DFT code projects the states on free atoms' orbitals, made orthogonal by Löwdin's method, and our own script averages over energy, so counts and shares are approximate.", "A shell's centre is the mean energy of the middle 80% of its filled states, over all its element's atoms, and its marks are the means around their 10% and 90% points. Its count includes its share of the bonds, so a formally empty shell has one too.", "Energies are from the Fermi level, and states are counted down to −12 eV, or −17 for Ti 3d, Ge 4s and Ge 4p. A shell may have gaps between its marks, so its centre is a mean and needn't be a level. Weight in a distant band can pull a mark far out, and the centre too.", "Densities of states are of both spins, and are converged to about 5%, except beside narrow peaks and in dips. Those at the Fermi level are averaged over about 0.1 eV, so beside a steep edge they take in its tail.", "The rest of the states lies in shells that aren't named, such as most elements' outer s, or in no orbital, as between the atoms. Most metals' empty p shells aren't projected on, so their neighbours' counts and shares take in part of that weight."], "caution": "The crystal's structure or ground state is in some doubt; see the notes after the results.", "values": {"filled_shells": {"Ti 3d": {"electrons_per_atom": 2.8, "centre_eV": -1.88, "lower_mark_eV": -5.3, "upper_mark_eV": -0.2}, "Rh 4d": {"electrons_per_atom": 8.3, "centre_eV": -3.15, "lower_mark_eV": -5.2, "upper_mark_eV": -1.3}, "Ge 4s": {"electrons_per_atom": 1.4, "centre_eV": -9.65, "lower_mark_eV": -10.6, "upper_mark_eV": -5.3}, "Ge 4p": {"electrons_per_atom": 3.1, "centre_eV": -3.75, "lower_mark_eV": -5.7, "upper_mark_eV": -1.0}}, "states_at_the_fermi_level_per_eV_per_atom": 0.79, "mean_states_per_eV_per_atom_in_ranges_from_the_fermi_level": {"−1.5 to 0 eV": 0.67, "−0.3 to 0 eV": 0.74, "0 to 0.3 eV": 0.87, "0 to 1.5 eV": 0.85}, "shares_at_the_fermi_level_percent": {"Ti 3d": 57, "Rh 4d": 28, "Ge 4p": 10, "the rest": 4}, "states_at_the_fermi_level_per_eV_per_atom_of_its_element": {"Ti 3d": 1.36, "Rh 4d": 0.66, "Ge 4s": 0.011, "Ge 4p": 0.25}}, "structure": {"cell": {"a": 6.308, "b": 3.88, "c": 7.395}, "sites": [["Ti", "4c", 0.0292, 0.25, 0.1945], ["Rh", "4c", 0.1465, 0.25, 0.5665], ["Ge", "4c", 0.2544, 0.25, 0.8841]], "relaxed_in": "r²SCAN", "starting_structure": "a calculated one from the Alexandria database"}, "ground_state": {"method": "r²SCAN", "program": "our DFT code", "energy_above_hull_meV_per_atom": 13, "magnetic_order": "none"}, "notes_on_the_results": {"notes": ["Within 1.5 eV of the Fermi level the density of states, per eV and atom and averaged over about 0.1 eV, is highest (1.48) at +1.45 eV. Within 1.5 eV of the Fermi level it is lowest (0.18) at +0.50 eV.", "The remaining notes are on the crystal's structure and ground state.", "The crystal lies 13 meV per atom above another structure of this formula, one from the Materials Project in space group Ima2."]}, "run_times": {"this_property": ["Our DFT code, r²SCAN single point with density of states (12 atoms, 270 k-points, 1,683-point k-mesh for the density of states): 24 s on 16 vCPUs (AMD EPYC)."]}}